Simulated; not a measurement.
{"formula": "Y3Pd4Ge4", "space_group": "Immm", "property": "optical response and colour of a metal", "method": {"name": "r²SCAN", "program": "dft", "known_error": "In our tests on 21 metals, its reflectance near 633 nm missed the measured one by 4 percentage points in the median, but by 19 to 28 in copper, TiN and AuAl₂, and in an earlier test by 38 in VN."}, "notes": ["The spectrum is that of independent particles, without local fields or spin–orbit coupling. The free electrons' damping isn't calculated, but taken as 0.1 eV. The transitions between bands are smeared by 0.1 eV, and their lifetimes, which would smooth peaks and dips, are left out.", "A reflectance is a flat surface's at normal incidence, and the colour is that of its mirror reflection in daylight. They and ε are means over polarisations. The film is free-standing and has that mean ε, and the sunlight is AM1.5G. The sphere is far smaller than the wavelength, and a value for a range is a mean over photon energy. The dip is the lowest clear local minimum from 390 to 750 nm, and its place is only rough.", "The lowest plasmon is taken as the first energy at which ε₁ rises through zero with an ε₂ under 2, or under 5 if that zero is sharp. The strongest peak of energy loss can lie far higher. Over 8 eV ε₁ often grazes zero, so the plasmon can be many eV wide, and another zero could have counted. Its energy hasn't been tested against measurement."], "values": {"unscreened_plasma_energy_of_free_electrons_eV": 3.03, "least_unscreened_plasma_energy_over_polarisations_eV": 2.69, "polarisation_of_plasmon_and_onset": "along a", "lowest_plasmon_eV": 15.16, "interband_onset_eV": null, "reflectance_percent": {"450 nm": 46, "550 nm": 46, "633 nm": 46, "650 nm": 46}, "permittivity_at_633_nm": {"ε1": 7.4, "ε2": 17}, "dip_in_reflectance": {"wavelength_nm": 500, "reflectance_percent": 44}, "interband_ε2": {"0.5 eV": 34, "0.75 eV": 22, "1 eV": 17, "1.25 eV": 21, "1.5 eV": 17, "2 eV": 17, "3 eV": 16, "5 eV": 7.1}, "colour_CIELAB": {"L*": 73, "a*": 1, "b*": 0, "C*": 1}, "sunlight_absorbed_by_an_opaque_piece_percent": 52, "daylight_through_a_10_nm_film_percent": 28, "width_of_hyperbolic_range_eV": 0.0, "absorption_of_a_small_sphere_in_water_um2_per_um3": {"400 to 700 nm": 13, "700 to 1350 nm": 5.9}, "mean_interband_ε2_from_800_to_2500_nm": 22}, "structure": {"cell": {"a": 4.169, "b": 7.064, "c": 13.935}, "sites": [["Y", "2a", 0, 0, 0], ["Y", "4j", 0.5, 0, 0.3738], ["Pd", "8l", 0, 0.2992, 0.3238], ["Ge", "4h", 0, 0.1878, 0.5], ["Ge", "4i", 0, 0, 0.218]], "relaxed_in": "r²SCAN", "starting_structure": "a calculated one from the Alexandria database"}, "ground_state": {"method": "r²SCAN", "program": "dft", "energy_above_hull_meV_per_atom": 0, "magnetic_order": "none"}, "notes_on_the_results": {"notes": ["The free electrons' plasma energy is 3.03 eV (3.5 along a, 2.7 along b and 2.9 along c). The plasmon is given for light polarised along a, where the crystal conducts best. That polarisation's ε₁ first rises through zero at 0.95 eV, but with an ε₂ of 20 that is too damped to count as a plasmon. The lowest zero that is sharp, or has little loss, is the plasmon at 15.16 eV.", "For light polarised along a, the ε₂ of the transitions between bands is already over 1 at 0.3 eV, the lowest energy that is looked at, so no onset is given. A clear window, in which it stays under 1 just above the plasmon, is looked for only where the plasmon lies under 5 eV.", "The absorption of a small sphere of it in water has no strong, clear peak between 0.5 and 5 eV, but rises to 61 μm² per μm³ by 5 eV. The sphere's plasmon needs ε₁ near −3.5 and a small ε₂.", "From 3.00 eV to 6.01 eV, ε₁ is negative for one polarisation and positive for another, and that is the widest of several such stretches. But to count as hyperbolic it has to be larger in size than ε₂ in both, and no such range is 0.05 eV wide. Within that stretch it comes nearest at 4.96 eV, where ε is 1.1 + 7.1i along a, −0.95 + 7.7i along b and −1.0 + 6.8i along c."]}, "run_times": {"this_property": ["r²SCAN single point with independent-particle optics (11 atoms, 288 k-points, 144-point k-mesh for the optics, 177 bands, k·p interpolation between the k-points): 3.0 min on 4 vCPUs (AMD EPYC)."]}}